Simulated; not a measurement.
{"formula": "WCrCoIr", "space_group": "Pmmm", "property": "magnetocrystalline anisotropy and orbital moments", "method": {"name": "r²SCAN with spin–orbit coupling, in the projected form, by second variation, summed by tetrahedra", "program": "dft", "known_error": "On 20 ferromagnetic metals in our tests, given their measured structures and orders, it had the measured easy direction for 16 and the anisotropy constant within a factor of two for 10, but another order can reverse its sign. r²SCAN has no unique form for spins that can tilt. On 60 random magnets with small cells, in the DFT code but with smearing, older PAW data and coarser k-meshes, the spin–orbit part in its multicollinear form, which we trust less, differed from the projected form's by a median of 21%, and had the other sign for 6. In the projected form, second variation came within 10% of self-consistent runs for 56 of the 58 of those that had both."}, "notes": ["In the calculated order, spins are opposed in all of the Co–Cr pairs at 2.67 Å and in none of the Co–Co pairs at 3.70 Å. The real crystal's pattern can be another.", "The anisotropy field is 2K/M, the magnetic hardness is √(K/μ₀M²), and the bound on the energy product is for a coercivity as large as that field.", "With so heavy an element, second variation can be a third off a self-consistent result.", "The anisotropy is for 0 K, and includes the dipolar energy. We haven't tested the orbital moments against measurements.", "The remaining notes are on the crystal's structure and ground state.", "r²SCAN puts the magnetic metals Cr, Fe and Co too low in energy beside many of their compounds, so one that has been made can seem unstable, most of all where that element is among its competing phases.", "r²SCAN can give a metal moments that are too large, or that the real one lacks, and can choose the wrong order."], "caution": "The crystal's structure or ground state is in some doubt; see the notes after the results.", "values": {"anisotropy_constant_MJ_per_m3": 9.24, "anisotropy_energy_meV_per_magnetic_atom": 1.5, "easy_axis": "c", "hard_axis": "a", "direction_is_clear_of_the_k_point_error": true, "anisotropy_field_T": 110, "magnetic_hardness_parameter": 16.7, "bound_on_the_energy_product_kJ_per_m3": 8, "spin_magnetisation_T": 0.2, "orbital_moments_μB": {"spins along c": {"W": -0.028, "Cr": 0.015, "Co": 0.082, "Ir": -0.01}, "spins along b": {"W": -0.046, "Cr": -0.01, "Co": 0.058, "Ir": 0.01}}}, "structure": {"cell": {"a": 3.697, "b": 3.78, "c": 3.765}, "sites": [["W", "1a", 0, 0, 0], ["Cr", "1d", 0.5, 0, 0.5], ["Co", "1f", 0.5, 0.5, 0], ["Ir", "1g", 0, 0.5, 0.5]], "relaxed_in": "r²SCAN", "starting_structure": "a calculated one from the Alexandria database"}, "ground_state": {"method": "r²SCAN", "program": "dft", "energy_above_hull_meV_per_atom": 143, "magnetic_order": "ferrimagnetic", "kind_of_order_is_decided_in_this_method": false}, "notes_on_the_results": {"notes": ["Spin–orbit coupling is added to the collinear state by second variation. In r²SCAN the spin moments within atomic spheres are W −0.30, Cr 2.10, Co −1.01 μB. The magnetic atoms are taken to be those of Cr and Co.", "The easiest direction is c. Spins along b cost 1.52 meV per magnetic atom more, and along a, the hardest, 1.57. The barrier between the first two is K = 9.24 MJ/m³, to within about 0.22 from the k-points and how they are summed.", "In meV per magnetic atom, the energy along b less that along c is made of +1.50 from spin–orbit coupling in second variation with smearing, +0.03 from removing the smearing and −0.01 from the dipolar fields between the atoms (without a sample's shape). Half the change in each element's spin–orbit energy is W −0.19, Cr +0.02, Co −0.01, Ir +1.50. That splits what two elements cause together equally between them, and would add up to the first part if second order were exact.", "Orbital moments are means over a site's atoms, projected on orthogonalised (Löwdin) atomic orbitals, in second variation, and positive where parallel to the atom's spin.", "The dipolar part is summed over the spin density of the run without spin–orbit coupling. It leaves out each atom's field on itself, taking an atom to be all the points that lie nearest to it.", "In its projected form, r²SCAN sees the spin density only along the direction that is being tested, so a tilt of the spins away from that direction has no exchange field.", "The finest k-mesh has 18,522 points. The directions' energies are summed on it by tetrahedra, which have no smearing but converge more slowly with the k-mesh. The density, the spin and orbital moments and the elements' shares have a Gaussian smearing of 0.1 eV. The PAW data and the cutoff, of 627 eV, are the defaults of the DFT code.", "The remaining notes are on the crystal's structure and ground state.", "The magnetic order is undecided, since the lowest states are too close to rank with confidence."]}, "run_times": {"this_property": ["r²SCAN single point (4 atoms, 686 k-points, spin-polarised): 14 s on 4 vCPUs (Intel Xeon).", "NumPy and SciPy, dipolar sum over the spin density: 1 s on 4 vCPUs (Intel Xeon).", "r²SCAN single point with force-theorem magnetic anisotropy, continued from the converged state, 2 runs (4 atoms, 686 k-points, spin-polarised): 1.8 min (5,488-point k-mesh for the non-self-consistent bands) and 4.6 min (18,522-point k-mesh for the non-self-consistent bands) on 4 vCPUs (Intel Xeon).", "Together these used 26 vCPU-minutes."]}}